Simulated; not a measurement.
{"material": "amorphous SiO₂/largely crystalline HfO₂ with an oxide layer of Sm, at 10.9×10¹⁴ cations/cm²", "family": "thinner and thicker dipole layers between amorphous silica and largely crystalline hafnia", "design": {"dopant": "Sm", "codopant": null, "share": 50, "cations": 12}, "added_cations_1e14_per_cm2": {"Sm": 10.88}, "method": "Learned potentials made this structure. NEP89 quenched the two films, and PET-MAD relaxed them, and then, with every mass set to 25 u, melted the middle of the stack at 5000 K, held it at 3200 K for 4.5 ps, cooled it to 1400 K in 9 ps and then to 100 K, and relaxed it. r²SCAN in our DFT code at 500 eV (PAW, Γ point, dipole correction) then relaxed it for up to 12 steps, towards 0.12 eV/Å. Atoms tagged 0 stayed where the potentials put them, and those tagged 2 moved as one body. The undoped stacks' and crystalline oxides' values were calculated beforehand in our DFT code, with the same PAW files. A threshold shift is the vacuum step of a blank, which is the same stack with a layer of HfO₂, less this stack's. The learned potential is poor for open 4f shells, so it melted Y in place of Sm, and only the DFT relaxation tells the two apart. There Sm is trivalent, with its 4f electrons held in the core, so their levels are left out of the gap. The blank's layer has as many cations as this one. What HSE06 adds to the blank is taken from a blank with eight. No cell was tested for whether bonds still join the silica to the hafnia.", "check_against_measurements": "At this dose the method failed its check. With La, Al and Y, mean shifts from the blank were 0.37 V off, where predicting no shift gives 0.29, though the three came out in the measured order. From the stack with no layer, which wasn't the check's zero, they were 0.20 V off. The measured values were interpolated or scaled from other doses, and the other elements and quantities are unchecked at this one. No measured shift was compared for Sm.", "limits": "There is no silicon channel, gate metal or fixed charge, and the layer was put at the interface by hand. The potentials have no explicit long-range electrostatics. PET-MAD's energies favour large dipoles more than r²SCAN's do, so it probably exaggerates differences between layers. The slab's free faces can set its gap. The melt's height is fixed by an assumed volume for each oxide, which the added thickness mostly repeats.", "note": "This is one small glass. Its step scatters from glass to glass by 0.6 to 1.2 V, depending on the layer, so only the mean of many is a prediction. A state's shares are as our DFT code divides it among the atoms, and another division would give other shares.", "caution": "Some of these results are doubtful; see the notes after them.", "zero_of_the_shifts": "The blank only adds HfO₂ to HfO₂, which should shift nothing, yet its vacuum step lies 0.41 ± 0.05 V from that of the stack with no layer, for an unknown cause. So the zero of these shifts is unsure by about that much, and those from the blank were mostly more negative than the measured ones.", "threshold_shift_of_all_cells_V": {"mean": -0.687, "standard_error": 0.083, "cells": 125, "mean_from_the_stack_with_no_layer": -0.275}, "r2SCAN": {"vacuum_step_hafnia_less_silica_eV": 0.957, "slab_gap_eV": 1.905, "highest_filled_state_shares": {"O": 0.95, "Si": 0.0, "Hf": 0.04, "Sm": 0.0}, "lowest_empty_state_shares": {"O": 0.51, "Si": 0.48, "Hf": 0.0, "Sm": 0.01}, "threshold_shift_V": -2.735, "largest_force_left_eV_per_angstrom": 0.762, "dopants": {"Sm": {"effective_coordination_number": 5.61, "oxygen_bond_angstrom": 2.336, "share_of_its_oxygens_on_Si": 0.59, "share_of_its_oxygens_on_Hf": 0.38}}, "Si_O_Si_bridges": 36, "oxygens_on_one_Si": 23, "O_O_bonds": 0}, "structure_from_the_learned_potentials": {"cell_angstrom": [10.5, 10.5, 31.0], "elements": "O O O Si O O Si Si O O O O O O Si O O Si Si O O O Si O O Si Si Si Si O O O Si Si O O O O O O O O O Si O Si O O O O O O Si Si Si O Si O Si O Si O O Si O Si Si O O O O O O O Hf O O O Hf O O O Hf O O O O Hf Hf Hf O Hf Hf Hf O Hf Hf O Hf O Hf Hf O O O Hf Hf O O O O O Hf O O O Hf O O O Hf Hf O Hf O Hf Hf O O O O O O O O O Hf O O O O O O O Sm O O O O Sm Sm Sm Sm Sm O O O O O Sm Sm O Sm Sm O O O O O O O Sm Sm O", "tags": "001010111011001110000110000011110101011110001100110011000111111100001100212122211211121222112121112111212212211112122212222121111112221122221212111111111111111111111111111111", "positions_angstrom": [[1.993, 1.491, 9.035], [4.124, 2.274, 7.638], [4.415, 5.73, 10.422], [9.264, 4.665, 6.114], [8.454, 8.602, 11.105], [5.684, 2.677, 5.607], [5.438, 10.45, 9.595], [4.074, 1.793, 15.138], [6.993, 0.883, 9.895], [8.797, 4.752, 7.669], [8.449, 0.545, 16.857], [1.634, 5.836, 9.91], [2.145, 7.383, 8.098], [10.11, 0.345, 8.791], [5.944, 5.257, 10.844], [4.564, 6.096, 15.563], [3.249, 3.561, 9.946], [0.971, 0.713, 8.028], [4.201, 2.12, 6.032], [4.209, 0.537, 5.67], [8.827, 8.846, 6.124], [3.246, 3.037, 15.825], [8.398, 0.782, 9.046], [0.707, 1.694, 6.745], [6.186, 9.282, 6.103], [2.077, 8.446, 6.866], [9.853, 7.606, 6.434], [4.667, 9.713, 6.491], [9.964, 0.934, 16.505], [6.386, 8.771, 12.753], [9.887, 6.834, 12.62], [6.796, 4.626, 9.505], [0.854, 7.152, 9.063], [9.791, 5.188, 12.995], [7.365, 2.613, 7.738], [6.007, 4.15, 11.996], [4.688, 10.034, 8.08], [5.684, 2.184, 15.264], [6.153, 9.258, 15.291], [0.405, 8.02, 10.34], [7.358, 0.639, 13.79], [10.065, 7.369, 8.06], [2.804, 2.816, 5.46], [7.881, 3.848, 8.655], [3.616, 1.78, 13.572], [9.733, 2.862, 11.229], [1.689, 9.894, 7.47], [1.978, 3.761, 7.736], [2.734, 4.562, 12.166], [6.718, 6.648, 11.165], [3.549, 8.567, 6.19], [7.71, 10.076, 8.127], [7.112, 9.524, 14.019], [2.911, 5.095, 10.657], [2.926, 2.761, 8.605], [8.186, 3.61, 5.441], [1.425, 3.113, 6.351], [5.931, 9.007, 10.183], [9.949, 8.199, 11.647], [0.121, 9.343, 12.564], [6.854, 8.257, 11.29], [9.788, 4.47, 11.494], [8.693, 2.178, 12.246], [5.447, 6.012, 16.956], [9.304, 6.249, 5.697], [7.235, 2.443, 6.115], [7.643, 9.903, 6.516], [7.726, 0.898, 5.825], [8.913, 2.696, 9.606], [4.389, 0.813, 10.439], [0.268, 4.088, 5.78], [0.856, 7.983, 5.882], [8.175, 4.943, 25.507], [1.307, 6.667, 19.752], [1.631, 3.19, 25.131], [9.315, 1.439, 21.895], [8.173, 1.443, 25.502], [0.159, 10.191, 23.745], [9.546, 8.44, 24.032], [1.469, 1.552, 21.402], [3.849, 9.927, 19.763], [0.157, 3.192, 23.743], [5.342, 5.001, 20.189], [6.729, 8.619, 21.107], [6.808, 1.334, 21.418], [2.882, 10.198, 23.547], [3.923, 3.48, 19.902], [1.632, 10.191, 25.133], [1.632, 6.689, 25.126], [6.882, 6.69, 25.134], [6.667, 6.586, 19.622], [2.612, 3.257, 21.414], [4.298, 8.443, 24.029], [2.693, 10.121, 21.42], [2.926, 8.443, 25.499], [7.965, 10.232, 21.493], [10.491, 4.918, 20.108], [3.758, 1.74, 18.107], [6.878, 3.19, 25.131], [9.36, 3.123, 19.962], [0.001, 1.414, 20.033], [3.037, 3.587, 17.918], [0.483, 1.442, 25.559], [8.549, 4.617, 13.884], [2.926, 4.94, 25.497], [9.545, 1.441, 24.031], [5.315, 8.402, 19.577], [5.734, 8.444, 25.559], [5.408, 3.19, 23.741], [9.956, 6.681, 16.013], [9.914, 5.153, 18.12], [1.493, 4.932, 21.591], [7.812, 6.741, 21.433], [2.884, 6.692, 23.543], [6.741, 5.008, 21.7], [5.41, 6.692, 23.744], [4.293, 1.44, 24.031], [0.485, 4.944, 25.557], [9.256, 4.916, 21.836], [8.133, 10.191, 23.548], [6.881, 10.191, 25.131], [9.544, 4.941, 24.032], [8.176, 8.441, 25.505], [7.869, 3.186, 21.37], [0.485, 8.438, 25.558], [2.69, 6.74, 21.416], [10.498, 8.495, 20.169], [9.843, 2.206, 15.423], [4.074, 6.749, 19.951], [1.459, 3.426, 19.41], [9.25, 10.248, 19.962], [8.132, 6.691, 23.549], [0.16, 6.69, 23.737], [5.734, 4.941, 25.556], [1.479, 8.426, 21.627], [4.056, 4.985, 21.901], [4.297, 4.941, 24.027], [5.732, 1.44, 25.558], [2.879, 3.186, 23.544], [2.924, 1.442, 25.507], [4.0, 8.468, 21.922], [8.13, 3.194, 23.547], [1.762, 4.841, 16.681], [5.412, 10.192, 23.738], [10.041, 4.442, 15.983], [9.218, 8.455, 21.917], [3.879, 0.301, 15.848], [6.133, 10.149, 18.714], [1.29, 10.16, 19.782], [5.17, 1.472, 19.922], [2.902, 2.045, 11.644], [9.603, 0.583, 13.622], [2.405, 0.037, 17.848], [7.006, 2.98, 13.527], [0.392, 1.261, 17.821], [10.217, 8.26, 18.191], [3.967, 1.415, 21.822], [0.56, 4.878, 13.963], [6.996, 5.64, 16.786], [4.037, 8.335, 15.633], [1.282, 6.877, 17.54], [9.241, 6.733, 20.054], [0.157, 8.161, 14.664], [8.486, 6.818, 17.889], [2.647, 8.535, 17.226], [8.63, 9.037, 14.213], [2.228, 7.302, 14.734], [6.515, 3.331, 19.818], [0.234, 10.309, 15.536], [4.641, 4.936, 17.95], [0.638, 2.116, 11.418], [6.364, 0.441, 16.694], [2.717, 5.13, 14.573], [5.307, 7.586, 17.548]]}, "structure_after_r2SCAN": {"cell_angstrom": [10.5, 10.5, 31.0], "elements": "O O O Si O O Si Si O O O O O O Si O O Si Si O O O Si O O Si Si Si Si O O O Si Si O O O O O O O O O Si O Si O O O O O O Si Si Si O Si O Si O Si O O Si O Si Si O O O O O O O Hf O O O Hf O O O Hf O O O O Hf Hf Hf O Hf Hf Hf O Hf Hf O Hf O Hf Hf O O O Hf Hf O O O O O Hf O O O Hf O O O Hf Hf O Hf O Hf Hf O O O O O O O O O Hf O O O O O O O Sm O O O O Sm Sm Sm Sm Sm O O O O O Sm Sm O Sm Sm O O O O O O O Sm Sm O", "tags": "001010111011001110000110000011110101011110001100110011000111111100001100212122211211121222112121112111212212211112122212222121111112221122221212111111111111111111111111111111", "positions_angstrom": [[1.993, 1.491, 9.035], [4.124, 2.274, 7.638], [4.35, 5.846, 10.273], [9.264, 4.665, 6.114], [8.395, 8.764, 10.934], [5.684, 2.677, 5.607], [5.416, 10.51, 9.579], [3.906, 2.046, 15.083], [6.946, 0.93, 9.832], [8.797, 4.752, 7.669], [8.034, 0.327, 16.671], [1.564, 5.818, 9.838], [2.145, 7.383, 8.098], [10.11, 0.345, 8.791], [5.879, 5.336, 10.723], [4.239, 6.298, 15.262], [3.299, 3.618, 9.874], [0.971, 0.713, 8.028], [4.201, 2.12, 6.032], [4.209, 0.537, 5.67], [8.827, 8.846, 6.124], [2.923, 3.255, 15.554], [8.402, 0.744, 9.073], [0.707, 1.694, 6.745], [6.186, 9.282, 6.103], [2.077, 8.446, 6.866], [9.853, 7.606, 6.434], [4.667, 9.713, 6.491], [9.302, 1.238, 16.274], [6.307, 8.724, 12.655], [9.687, 6.997, 12.437], [6.749, 4.632, 9.431], [0.854, 7.152, 9.063], [9.5, 5.385, 12.798], [7.365, 2.613, 7.738], [5.784, 4.268, 11.883], [4.688, 10.034, 8.08], [5.454, 2.336, 15.514], [6.04, 9.289, 15.162], [0.417, 8.085, 10.283], [7.02, 0.709, 13.517], [10.065, 7.369, 8.06], [2.804, 2.816, 5.46], [7.881, 3.848, 8.655], [3.926, 2.126, 13.463], [9.556, 3.022, 11.175], [1.689, 9.894, 7.47], [1.978, 3.761, 7.736], [2.632, 4.552, 12.0], [6.717, 6.703, 10.979], [3.549, 8.567, 6.19], [7.71, 10.076, 8.127], [6.954, 9.62, 13.878], [2.894, 5.144, 10.536], [2.926, 2.761, 8.605], [8.186, 3.61, 5.441], [1.425, 3.113, 6.351], [5.867, 9.053, 10.122], [9.882, 8.339, 11.517], [0.053, 9.525, 12.368], [6.826, 8.303, 11.186], [9.574, 4.638, 11.297], [8.389, 2.417, 12.08], [4.936, 6.378, 16.747], [9.304, 6.249, 5.697], [7.235, 2.443, 6.115], [7.643, 9.903, 6.516], [7.726, 0.898, 5.825], [8.909, 2.731, 9.549], [4.353, 0.886, 10.382], [0.268, 4.088, 5.78], [0.856, 7.983, 5.882], [7.438, 5.366, 25.174], [0.453, 7.099, 19.689], [0.893, 3.613, 24.798], [8.583, 1.821, 21.548], [7.435, 1.867, 25.17], [-0.578, 10.614, 23.413], [8.808, 8.864, 23.699], [0.735, 2.013, 21.067], [3.047, 10.242, 19.39], [-0.58, 3.616, 23.411], [4.621, 5.393, 19.896], [5.96, 8.944, 21.161], [6.096, 1.784, 21.197], [2.145, 10.621, 23.215], [3.249, 3.841, 19.594], [0.894, 10.614, 24.8], [0.894, 7.113, 24.794], [6.145, 7.114, 24.802], [5.752, 7.066, 19.501], [1.875, 3.688, 21.092], [3.56, 8.866, 23.697], [1.93, 10.6, 21.068], [2.188, 8.866, 25.166], [7.163, 10.607, 21.139], [9.761, 5.324, 19.812], [2.925, 1.991, 17.823], [6.141, 3.613, 24.799], [8.644, 3.55, 19.643], [-0.794, 1.79, 19.761], [2.459, 3.877, 17.648], [-0.255, 1.865, 25.226], [8.221, 4.93, 13.669], [2.188, 5.363, 25.165], [8.808, 1.864, 23.699], [4.511, 8.762, 19.679], [4.997, 8.868, 25.227], [4.67, 3.613, 23.409], [9.685, 6.963, 15.715], [9.467, 5.654, 17.839], [0.73, 5.311, 21.36], [7.097, 7.14, 21.12], [2.147, 7.116, 23.211], [6.01, 5.379, 21.414], [4.672, 7.116, 23.412], [3.555, 1.863, 23.699], [-0.253, 5.367, 25.224], [8.513, 5.404, 21.486], [7.396, 10.614, 23.216], [6.143, 10.614, 24.799], [8.806, 5.365, 23.699], [7.438, 8.864, 25.172], [7.14, 3.604, 21.065], [-0.253, 8.862, 25.225], [1.904, 7.117, 21.149], [9.8, 8.916, 19.908], [8.867, 2.408, 15.184], [3.13, 7.122, 19.532], [0.832, 4.008, 19.089], [8.475, 10.625, 19.606], [7.395, 7.114, 23.216], [-0.578, 7.114, 23.405], [4.996, 5.364, 25.224], [0.772, 8.902, 21.362], [3.305, 5.417, 21.556], [3.559, 5.364, 23.695], [4.994, 1.864, 25.225], [2.141, 3.61, 23.212], [2.187, 1.866, 25.174], [3.323, 8.84, 21.528], [7.392, 3.618, 23.215], [1.313, 5.07, 16.37], [4.674, 10.615, 23.406], [9.593, 4.675, 15.778], [8.507, 8.87, 21.583], [3.601, 0.511, 15.565], [5.664, 10.425, 18.939], [0.514, 10.62, 19.525], [4.463, 1.857, 19.643], [2.842, 2.131, 11.647], [9.374, 0.796, 13.33], [1.56, 0.242, 17.465], [6.694, 3.06, 13.563], [-0.39, 1.806, 17.572], [9.99, 8.747, 17.859], [3.214, 1.804, 21.505], [0.245, 4.928, 13.722], [6.495, 6.026, 16.68], [3.732, 8.563, 15.093], [1.008, 7.057, 17.529], [8.415, 7.259, 19.594], [0.186, 8.507, 14.603], [8.093, 7.437, 17.314], [1.825, 8.812, 16.294], [8.509, 9.252, 14.041], [2.1, 7.494, 13.918], [5.832, 3.755, 19.5], [-0.06, 10.865, 15.415], [4.055, 5.304, 17.684], [0.405, 2.2, 11.494], [5.875, 0.406, 16.717], [2.454, 5.286, 14.244], [4.621, 7.967, 17.189]]}, "notes_on_the_results": {"known_limit": "Where our DFT code holds a lanthanide's 4f shell in the core, it uses pslibrary's PAW files with an added f projector. That projector was set by agreement with VASP, so a repeat in VASP isn't wholly independent. "}, "run_times": ["melt and quench of 2 cells with the learned potential PET-MAD, 64 runs (174 atoms): 2,109 to 6,602 s each on 4 vCPUs (AMD EPYC, Intel Xeon).", "r²SCAN relaxation in our DFT code, 126 runs (174 atoms): 210 to 1,578 s each on 16 vCPUs (AMD EPYC, Intel Xeon).", "HSE06 single point in our DFT code, 4 runs (174 atoms): 785 to 1,140 s each on 16 vCPUs (AMD EPYC, Intel Xeon)."]}